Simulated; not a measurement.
{"formula": "MnCo2", "space_group": "I4/mmm", "property": "magnetic ground state among collinear orders", "method": {"name": "r²SCAN", "program": "dft", "known_error": "On metals of V to Ni other than oxides and halides in our tests, it told rightly whether a magnet has a net moment or is an antiferromagnet in 82 of 96, made strong magnets' net moments 14% too large on average, and gave moments to 13 of 22 that have no magnetic order. Its competing phases and elements may have used any of our builds. Put on one zero, their energies agreed within 0.13 meV per atom in nine of ten, but about one magnetic run in fifty ended in another state."}, "notes": ["The moments are spins alone, and a site's is that within a sphere whose radius is about 0.4 of its atom's shortest bond.", "Moments that are too large can reverse the polarisation's sign, as they do in iron.", "r²SCAN puts the magnetic metals Cr, Fe and Co too low in energy beside many of their compounds, so one that has been made can seem unstable, most of all where that element is among its competing phases.", "In our tests r²SCAN made most magnetic metals' net moments too large, a few by over half. A weak moment can be several times too large, and even a large one may not be real.", "r²SCAN's large moments on Mn made several metals' volumes over 5% too large in our tests."], "caution": "Some of these results are doubtful; see the notes after them.", "values": {"magnetic_order": "ferromagnetic", "kind_of_order_is_decided_in_this_method": true, "net_moment_μB_per_formula_unit": 7.11, "magnetisation_T": 2.35, "site_moments_μB": {"Mn": 3.42, "Co": 1.98}, "spin_polarisation_at_fermi_level_percent": -23, "list_of_orders": [{"order": "parallel spins", "energy_meV_per_magnetic_atom": 0}, {"order": "spins opposed in 1/4 of the Co–Co pairs at 2.39 Å, none of the Co–Mn pairs at 2.81 Å and half of the Mn–Mn pairs at 2.85 Å", "energy_meV_per_magnetic_atom": 174}, {"order": "spins opposed in all of the Co–Co pairs at 2.39 Å, all of the Co–Mn pairs at 2.81 Å and none of the Mn–Mn pairs at 2.85 Å (1.5 μB on Co)", "energy_meV_per_magnetic_atom": 275}, {"order": "Co opposed to Mn (spins opposed in none of the Co–Co pairs at 2.39 Å, all of the Co–Mn pairs at 2.81 Å and none of the Mn–Mn pairs at 2.85 Å)", "energy_meV_per_magnetic_atom": 352}]}, "structure": {"cell": {"a": 2.853, "c": 8.674}, "sites": [["Mn", "2a", 0, 0, 0], ["Co", "4e", 0, 0, 0.3243]], "relaxed_in": "r²SCAN", "starting_structure": "a calculated one from the Alexandria database"}, "ground_state": {"method": "r²SCAN", "program": "dft", "energy_above_hull_meV_per_atom": 13}, "notes_on_the_results": {"notes": ["By their coarse meshes of k-points, the list's energies can be several meV off.", "The polarisation is averaged over about 0.1 eV, and is negative since it favours the minority spin.", "The crystal lies 13 meV per atom above another structure of this formula, one from our own calculations in space group Cmmm.", "This is the lowest state found from ten collinear starts. The list's distances and energies, per Mn or Co atom, are from rougher runs with fewer k-points, on the structure relaxed from parallel spins. With the two compared states relaxed and with the full k-points, the best other state of short period (spins opposed in half of the Co–Co pairs at 2.39 Å, none of Co–Mn at 2.81 Å and half of Mn–Mn at 2.85 Å) lies 263 meV per Mn or Co atom higher. An order that turns over less often, as with two layers up and two down, or unevenly, as with one spin in four, lies closer to parallel spins, at +160 meV per Mn or Co atom with the full k-points, but isn't counted as the best other state. The list leaves out further states, from +279 up."]}}